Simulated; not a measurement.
{"material": "ZrO2 with Ce on 6.25% of the cation sites, as a (001) film at -3% biaxial strain", "series": ["Fluorite oxides with 2 Ce on cation sites, in a cell of 32 formula units, as a (001) film at -3% strain: the host changes", "ZrO2 with 2 X on cation sites, in a cell of 32 formula units, as a (001) film at -3% strain: the element X changes", "ZrO2 with 2 Ce on cation sites, in a cell of 32 formula units, as a (001) film: the strain changes"], "method": "Plane-wave PAW DFT in our DFT code, with static nuclei, in a neutral periodic cell of 32 formula units, Zr30Ce2O64. Structures were searched with the learned potential PET-MAD, which also proposed the steps, and relaxed on r²SCAN+rVV10's forces at the k-point (¼, ¼, ¼). Values in r²SCAN, PBEsol and LDA are each relaxed again in that functional, on its own lattice, and HSE06's are single points on the r²SCAN+rVV10 structures. Energies, gaps and charges are taken on four k-points that include Γ, after a search for lower electronic states, which also tries spin in the main method, and in the others if the gap is narrow. A gap is between the last filled and the first empty level there, a defect's included. The smooth cutoff is centred at 570 eV, or 510 eV in HSE06. The film is a bulk cell with no surfaces, whose plane is held at this strain from the same composition's stress-free polar phase (positive is tensile). It can stretch and shear out of that plane. The polar phase's long axis is a, its polar and spacer layers alternate along b, and its polar axis is c. Space groups are those of the pure oxides. Each phase was tested for a plateau by relaxing its atoms further, towards 0.001 eV/Å, and then its cell if they moved, and any fall of over 0.5 meV per formula unit was kept. The cations are in one fixed quasi-random arrangement. Coordinations are Hoppe's effective ones, with their weighted bond lengths. The search for the tetragonal phase leans against forms in which Hf and Zr lose their eighth bond, and of two searches for a sevenfold phase, one that keeps it whole is preferred to one that half collapses. Each rival phase is clamped to the same plane, in the lowest of the orientations that fit it best. The polar phase has the film's named orientation, and is listed again in its own lowest one, which is the fair match for its rivals. Lattices are in the first one's axes. The orientations that are tried follow the pure phase's shape and symmetry, so with dopants or vacancies an untried one can lie lower. The other methods keep the main one's orientations, which needn't be their lowest, as the functionals differ in how far they favour a denser one. A phase that wasn't found may last in an orientation that fits less well. Two cells' levels are lined up by the mean electrostatic potential at their O atoms. There is no vibrational, surface or interface energy.", "known_errors": ["The checks against measurements give mean differences, for r²SCAN+rVV10 unless another method is named. Our marks were set beforehand. A value's is in brackets, and changes between compositions or stresses have to be within 50% of their size, with 80% going the right way.", "The polar phase's lattice constants, against measured ones of HfO2 with Ce, Y or Zr and of ZrO2: 0.6% off on 16 values (mark 1%). This met our marks.", "The HSE06 gap, against a film of Hf0.5Zr0.5O2: 6% too high on 1 value (mark 10%). This met our marks.", "The tetragonal phase's energy over the monoclinic's at 0 K, against the heats of that change in hot HfO2 and ZrO2: 28% too high on 2 values (mark 30%); the change is 98% off. This missed our marks.", "Whether the dopants with which one lab found a high remanent polarisation (Y, La, Sr, Ba, Nd, Sm and Er) favour polar over monoclinic HfO2, at 6.25%, more than those with a low one (Al, Ga, In, Mg, Co and Ni): 42 of 42 pairs go the right way. This met our marks. The order within either group wasn't tested.", "Which way HfO2's phases move with more Y, Sr, Ba, Mg or Ce, against experiment: 5 of 6 go the right way. This met our marks. The wrong one is Mg's.", "Other dopants weren't checked, nor the effects of vacancies or strain.", "VASP's r²SCAN+rVV10 differs by 6% on 23 energies (of 36 meV per formula unit on average).", "In undoped crystals, on 33 energies (of 47 meV per formula unit on average), the differences from the RPA are 6% for r²SCAN+rVV10, 33% for r²SCAN, 13% for PBEsol, 35% for LDA and 50% for HSE06.", "A doped cell's stress-free phases are searched twice, the second time harder. So a lower form may remain.", "Another quasi-random arrangement of the dopants changed 84 energies between phases by 24% on average, and 28 meV per formula unit at most."], "doubts": ["Some of these results are doubtful; see the notes after them."], "energy_over_the_polar_phase_meV_per_formula_unit": {"monoclinic (P2₁/c)": {"r²SCAN+rVV10": -13.8, "r²SCAN": -28.6, "PBEsol": -25.0, "LDA": -12.9, "HSE06": -42.1, "methods_agree_on_the_sign": "yes"}, "antipolar orthorhombic (Pbca)": {"r²SCAN+rVV10": -82.9, "r²SCAN": -76.0, "PBEsol": -76.6, "LDA": -82.2, "HSE06": -70.6, "methods_agree_on_the_sign": "yes"}, "tetragonal (P4₂/nmc)": {"r²SCAN+rVV10": -22.4, "r²SCAN": -17.1, "PBEsol": -23.9, "LDA": -44.8, "HSE06": -17.1, "methods_agree_on_the_sign": "yes"}, "best-oriented polar": {"r²SCAN+rVV10": -62.3, "r²SCAN": -59.6, "PBEsol": -59.0, "LDA": -62.2, "HSE06": -57.0, "methods_agree_on_the_sign": "yes"}}, "lowest_of_these": {"r²SCAN+rVV10": "antipolar", "r²SCAN": "antipolar", "PBEsol": "antipolar", "LDA": "antipolar", "HSE06": "antipolar"}, "changes": {"from": "ZrO2 with Ce on 6.25% of the cation sites, as a (001) film at 0% biaxial strain", "the monoclinic (P2₁/c) phase's energy over that of the polar phase in the film's named orientation, in meV per formula unit": {"r²SCAN+rVV10": 2.5, "r²SCAN": 1.2, "PBEsol": 8.8, "LDA": 7.9, "HSE06": -1.2, "methods_agree_on_the_sign": "too close to tell"}, "the antipolar orthorhombic (Pbca) phase's energy over that of the polar phase in the film's named orientation, in meV per formula unit": {"r²SCAN+rVV10": -74.1, "r²SCAN": -71.5, "PBEsol": -70.2, "LDA": -73.6, "HSE06": -68.5, "methods_agree_on_the_sign": "yes"}, "the tetragonal (P4₂/nmc) phase's energy over that of the polar phase in the film's named orientation, in meV per formula unit": {"r²SCAN+rVV10": -44.7, "r²SCAN": -42.4, "PBEsol": -45.5, "LDA": -54.2, "HSE06": -44.9, "methods_agree_on_the_sign": "yes"}, "the best-oriented polar phase's energy over that of the polar phase in the film's named orientation, in meV per formula unit": {"r²SCAN+rVV10": -62.3, "r²SCAN": -59.6, "PBEsol": -59.0, "LDA": -62.2, "HSE06": -57.0, "methods_agree_on_the_sign": "yes"}, "the polar phase's gap, in eV": {"r²SCAN+rVV10": 0.14, "r²SCAN": 0.13, "PBEsol": 0.11, "LDA": 0.1, "HSE06": 0.18, "methods_agree_on_the_sign": "yes"}, "the polar phase's last filled and first empty levels, in eV": {"HSE06": [0.04, 0.23]}}, "phases": {"polar orthorhombic (Pca2₁)": {"search": "PET-MAD relaxed 17 starts, of which 17 kept this phase, and r²SCAN+rVV10 refined 1.", "r²SCAN+rVV10": {"a_b_c_A": [5.13, 4.935, 5.221], "angles_deg": [89.6, 90.0, 90.0], "volume_per_cation_site_A3": 33.05, "by_element": {"Ce": {"coordination": 6.6, "bond_A": 2.24, "bader_charge_e": 2.4}, "Zr": {"coordination": 6.8, "bond_A": 2.125, "bader_charge_e": 2.68}, "O": {"coordination": 3.4, "bond_A": 2.128, "bader_charge_e": -1.33}}, "mean_anion_shifts_from_fluorite_A": {"tetragonal_along_a": 0.336, "polar_along_c": 0.302, "antipolar_along_c": 0.303}, "mean_stress_in_the_plane_GPa": -14.6, "rms_shift_from_the_pure_phase_A": 0.09}, "r²SCAN": {"a_b_c_A": [5.146, 4.946, 5.232], "angles_deg": [89.6, 90.0, 90.0]}, "PBEsol": {"a_b_c_A": [5.115, 4.925, 5.211], "angles_deg": [89.6, 90.0, 90.0]}, "LDA": {"a_b_c_A": [5.072, 4.892, 5.178], "angles_deg": [89.6, 90.0, 90.0]}, "gap_eV": {"r²SCAN+rVV10": 2.51, "r²SCAN": 2.46, "PBEsol": 2.2, "LDA": 2.25, "HSE06": 4.16}}, "monoclinic (P2₁/c)": {"search": "PET-MAD relaxed 20 starts, of which 20 kept this phase, and r²SCAN+rVV10 refined 4.", "r²SCAN+rVV10": {"a_b_c_A": [5.13, 4.935, 5.484], "angles_deg": [90.0, 98.3, 90.0], "volume_per_cation_site_A3": 34.35, "by_element": {"Ce": {"coordination": 6.5, "bond_A": 2.23, "bader_charge_e": 2.4}, "Zr": {"coordination": 6.5, "bond_A": 2.117, "bader_charge_e": 2.68}, "O": {"coordination": 3.3, "bond_A": 2.125, "bader_charge_e": -1.33}}, "mean_stress_in_the_plane_GPa": -11.8}, "r²SCAN": {"a_b_c_A": [5.146, 4.946, 5.503], "angles_deg": [90.0, 98.4, 90.0]}, "PBEsol": {"a_b_c_A": [5.115, 4.925, 5.475], "angles_deg": [90.0, 98.9, 90.0]}, "LDA": {"a_b_c_A": [5.072, 4.892, 5.424], "angles_deg": [90.0, 98.8, 90.0]}, "gap_eV": {"r²SCAN+rVV10": 2.77, "r²SCAN": 2.74, "PBEsol": 2.5, "LDA": 2.54, "HSE06": 4.44}, "last_filled_and_first_empty_levels'_shifts_from_the_polar_phase_eV": {"HSE06": [-0.24, 0.04]}}, "antipolar orthorhombic (Pbca)": {"search": "PET-MAD relaxed 18 starts, of which 18 kept this phase, and r²SCAN+rVV10 refined 1.", "r²SCAN+rVV10": {"a_b_c_A": [5.13, 4.935, 5.325], "angles_deg": [90.0, 90.2, 90.0], "volume_per_cation_site_A3": 33.71, "by_element": {"Ce": {"coordination": 6.8, "bond_A": 2.257, "bader_charge_e": 2.41}, "Zr": {"coordination": 6.8, "bond_A": 2.145, "bader_charge_e": 2.69}, "O": {"coordination": 3.4, "bond_A": 2.148, "bader_charge_e": -1.33}}, "mean_stress_in_the_plane_GPa": -3.6}, "r²SCAN": {"a_b_c_A": [5.146, 4.946, 5.335], "angles_deg": [90.0, 90.2, 90.0]}, "PBEsol": {"a_b_c_A": [5.115, 4.925, 5.313], "angles_deg": [90.0, 90.2, 90.0]}, "LDA": {"a_b_c_A": [5.072, 4.892, 5.277], "angles_deg": [90.0, 90.2, 90.0]}, "gap_eV": {"r²SCAN+rVV10": 2.6, "r²SCAN": 2.56, "PBEsol": 2.32, "LDA": 2.37, "HSE06": 4.22}, "last_filled_and_first_empty_levels'_shifts_from_the_polar_phase_eV": {"HSE06": [-0.19, -0.13]}}, "tetragonal (P4₂/nmc)": {"search": "PET-MAD relaxed 18 starts, of which 18 kept this phase, and r²SCAN+rVV10 refined 2.", "r²SCAN+rVV10": {"a_b_c_A": [5.13, 4.935, 5.262], "volume_per_cation_site_A3": 33.31, "by_element": {"Ce": {"coordination": 7.5, "bond_A": 2.274, "bader_charge_e": 2.41}, "Zr": {"coordination": 6.6, "bond_A": 2.142, "bader_charge_e": 2.69}, "O": {"coordination": 3.3, "bond_A": 2.149, "bader_charge_e": -1.34}}, "mean_stress_in_the_plane_GPa": -8.3, "rms_shift_from_the_pure_phase_A": 0.05, "share_of_Hf_and_Zr_with_eight_bonds_of_those_that_vacancies_allow": 1}, "r²SCAN": {"a_b_c_A": [5.146, 4.946, 5.288]}, "PBEsol": {"a_b_c_A": [5.115, 4.925, 5.236]}, "LDA": {"a_b_c_A": [5.072, 4.892, 5.168]}, "gap_eV": {"r²SCAN+rVV10": 2.8, "r²SCAN": 2.74, "PBEsol": 2.5, "LDA": 2.58, "HSE06": 4.33}, "last_filled_and_first_empty_levels'_shifts_from_the_polar_phase_eV": {"HSE06": [-0.14, 0.03]}}, "best-oriented polar": {"search": "PET-MAD relaxed 18 starts, of which 18 kept this phase, and r²SCAN+rVV10 refined 2.", "r²SCAN+rVV10": {"a_b_c_A": [5.13, 4.935, 5.349], "volume_per_cation_site_A3": 33.85, "by_element": {"Ce": {"coordination": 6.6, "bond_A": 2.253, "bader_charge_e": 2.41}, "Zr": {"coordination": 6.7, "bond_A": 2.14, "bader_charge_e": 2.69}, "O": {"coordination": 3.4, "bond_A": 2.143, "bader_charge_e": -1.33}}, "mean_stress_in_the_plane_GPa": -4.9}, "r²SCAN": {"a_b_c_A": [5.146, 4.946, 5.364]}, "PBEsol": {"a_b_c_A": [5.115, 4.925, 5.335]}, "LDA": {"a_b_c_A": [5.072, 4.892, 5.294]}, "gap_eV": {"r²SCAN+rVV10": 2.49, "r²SCAN": 2.45, "PBEsol": 2.2, "LDA": 2.27, "HSE06": 4.13}, "last_filled_and_first_empty_levels'_shifts_from_the_polar_phase_eV": {"HSE06": [-0.1, -0.13]}}, "non-polar orthorhombic (Pbcn)": {"not_found": "It wasn't found without stress, so it wasn't tried as a film."}}, "r²SCAN+rVV10_structure_of_the_polar_phase": {"cell_A": [[10.26, 0.0, 0.0], [0.0, 9.87, 0.0], [-0.003, 0.071, 10.443]], "fractional_positions": {"Ce": "0.0108 0.0002 0.0078; 0.2403 0.5028 0.2569", "Zr": "0.0158 0.0114 0.4993; 0.9825 0.2421 0.2516; 0.9831 0.2408 0.7510; 0.0160 0.5115 0.9979; 0.0130 0.5118 0.5042; 0.9827 0.7379 0.2516; 0.9835 0.7386 0.7460; 0.2382 0.0117 0.2545; 0.2325 0.0114 0.7481; 0.2666 0.2373 0.9951; 0.2671 0.2391 0.5025; 0.2337 0.5094 0.7498; 0.2679 0.7377 0.9985; 0.2664 0.7452 0.5037; 0.5172 0.0088 0.9978; 0.5177 0.0118 0.4996; 0.4862 0.2384 0.2461; 0.4847 0.2398 0.7499; 0.5150 0.5090 0.9985; 0.5157 0.5116 0.4999; 0.4852 0.7449 0.2493; 0.4838 0.7413 0.7496; 0.7348 0.0110 0.2498; 0.7344 0.0099 0.7486; 0.7645 0.2441 0.9991; 0.7668 0.2419 0.4997; 0.7325 0.5109 0.2497; 0.7324 0.5095 0.7477; 0.7642 0.7360 0.9966; 0.7649 0.7423 0.4997", "O": "0.1334 0.1494 0.1289; 0.1215 0.1539 0.3766; 0.1286 0.1499 0.6248; 0.1232 0.1509 0.8711; 0.0601 0.4130 0.1805; 0.1823 0.4155 0.4544; 0.0600 0.4174 0.6915; 0.1873 0.4149 0.9371; 0.1240 0.6575 0.1211; 0.1178 0.6522 0.3808; 0.1305 0.6485 0.6259; 0.1202 0.6471 0.8728; 0.0663 0.9172 0.2093; 0.1902 0.9212 0.4436; 0.0632 0.9140 0.6840; 0.1898 0.9092 0.9283; 0.3824 0.0986 0.1232; 0.3729 0.1074 0.3753; 0.3811 0.1041 0.6238; 0.3709 0.1002 0.8728; 0.3188 0.3295 0.1713; 0.4264 0.3487 0.4193; 0.3140 0.3363 0.6847; 0.4362 0.3370 0.9296; 0.3868 0.6098 0.1216; 0.3739 0.6144 0.3816; 0.3803 0.6038 0.6265; 0.3697 0.6020 0.8742; 0.3140 0.8388 0.1836; 0.4355 0.8444 0.4309; 0.3151 0.8385 0.6843; 0.4382 0.8363 0.9328; 0.6307 0.1478 0.1241; 0.6205 0.1502 0.3749; 0.6312 0.1487 0.6247; 0.6184 0.1473 0.8749; 0.5628 0.4142 0.1809; 0.6829 0.4136 0.4335; 0.5632 0.4123 0.6801; 0.6842 0.4137 0.9305; 0.6316 0.6492 0.1254; 0.6194 0.6496 0.3751; 0.6294 0.6487 0.6248; 0.6186 0.6467 0.8739; 0.5682 0.9138 0.1821; 0.6858 0.9140 0.4296; 0.5644 0.9137 0.6814; 0.6878 0.9124 0.9316; 0.8757 0.1121 0.1309; 0.8698 0.1041 0.3763; 0.8807 0.1039 0.6245; 0.8632 0.1096 0.8718; 0.8117 0.3406 0.1844; 0.9344 0.3409 0.4317; 0.8140 0.3394 0.6805; 0.9363 0.3366 0.9361; 0.8781 0.6030 0.1240; 0.8679 0.6051 0.3744; 0.8777 0.6039 0.6242; 0.8685 0.5978 0.8725; 0.8236 0.8468 0.1700; 0.9349 0.8381 0.4355; 0.8133 0.8383 0.6802; 0.9323 0.8273 0.9219"}}, "notes_on_the_results": {"doubts": ["The cell that is listed as the monoclinic phase is strongly distorted, and lies 43% of the way to the tetragonal phase."]}, "run_times": ["one phase's search with PET-MAD, and its r²SCAN+rVV10 relaxations in our DFT code, 10 runs (96 atoms): 181 to 484 s each on 4 vCPUs (AMD EPYC).", "tighter r²SCAN+rVV10 relaxations of the phases in our DFT code, 6 runs (96 atoms): 44 to 160 s each on 8 vCPUs (AMD EPYC, Intel Xeon).", "one phase's r²SCAN+rVV10 relaxations in our DFT code as a clamped film, with starts and steps from PET-MAD, 5 runs (96 atoms): 114 to 344 s each on 8 vCPUs (AMD EPYC, Intel Xeon).", "r²SCAN+rVV10 single points in our DFT code, with a search for lower electronic states and Bader charges (96 atoms): 4,087 s on 8 vCPUs (Intel Xeon).", "the phases, bands and saddle relaxed again in r²SCAN, in our DFT code, with steps from PET-MAD (96 atoms): 3,917 s on 8 vCPUs (Intel Xeon).", "tighter r²SCAN relaxations of the phases in our DFT code (96 atoms): 386 s on 8 vCPUs (Intel Xeon).", "r²SCAN single points in our DFT code, with a search for lower electronic states (96 atoms): 770 s on 8 vCPUs (Intel Xeon).", "the phases, bands and saddle relaxed again in PBEsol, in our DFT code, with steps from PET-MAD (96 atoms): 1,321 s on 8 vCPUs (AMD EPYC).", "tighter PBEsol relaxations of the phases in our DFT code (96 atoms): 207 s on 8 vCPUs (AMD EPYC).", "PBEsol single points in our DFT code, with a search for lower electronic states (96 atoms): 618 s on 8 vCPUs (AMD EPYC).", "the phases, bands and saddle relaxed again in LDA, in our DFT code, with steps from PET-MAD (96 atoms): 1,357 s on 8 vCPUs (AMD EPYC).", "tighter LDA relaxations of the phases in our DFT code (96 atoms): 143 s on 8 vCPUs (AMD EPYC).", "LDA single points in our DFT code, with a search for lower electronic states (96 atoms): 445 s on 8 vCPUs (AMD EPYC).", "HSE06 single points in our DFT code, with a search for lower electronic states (96 atoms): 88 s on one H100."]}